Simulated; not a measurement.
{"formula": "Zr3Bi2Sb", "space_group": "Cmcm", "property": "orbital make-up of the electronic states", "method": {"name": "r²SCAN+rVV10, with Löwdin's projections of the states", "program": "our DFT code", "known_error": "In our tests on 61 crystals, our DFT code and VASP agreed within 0.05 eV on a centre and 1 point on a share nine times in ten, but another choice of orbitals often changes a share by 10 to 60% of itself, and typically moves a centre by 0.1 eV, or by 0.3 for an early metal's d and 0.7 for a metal's p."}, "notes": ["Our DFT code projects the states on free atoms' orbitals, made orthogonal by Löwdin's method, and our own script averages over energy, so counts and shares are approximate.", "A shell's centre is the mean energy of the middle 80% of its filled states, over all its element's atoms, and its marks are the means around their 10% and 90% points. Its count includes its share of the bonds, so a formally empty shell has one too.", "Energies are from the Fermi level, and states are counted down to −17 eV. A shell may have gaps between its marks, so its centre is a mean and needn't be a level. Weight in a distant band can pull a mark far out, and the centre too.", "Densities of states are of both spins, and are converged to about 5%, except beside narrow peaks and in dips. Those at the Fermi level are averaged over about 0.1 eV, so beside a steep edge they take in its tail.", "The rest of the states lies in shells that aren't named, such as most elements' outer s, or in no orbital, as between the atoms. Most metals' empty p shells aren't projected on, so their neighbours' counts and shares take in part of that weight.", "These states are calculated without spin–orbit coupling, which would split Bi 6p and Sb 5p."], "structure": {"cell": {"a": 3.812, "b": 10.695, "c": 14.404}, "sites": [["Zr", "4c", 0, 0.1168, 0.25], ["Zr", "8f", 0, 0.4273, 0.1117], ["Bi", "8f", 0, 0.1419, 0.0498], ["Sb", "4c", 0, 0.8294, 0.25]], "relaxed_in": "r²SCAN+rVV10", "starting_structure": "a calculated one, made by putting other elements into a structure from the Materials Project or the Crystallography Open Database and relaxing it with the learned potential PET-OMat"}, "values": {"filled_shells": {"Zr 4d": {"electrons_per_atom": 3.1, "centre_eV": -1.71, "lower_mark_eV": -5.7, "upper_mark_eV": -0.3}, "Bi 6s": {"electrons_per_atom": 1.7, "centre_eV": -11.07, "lower_mark_eV": -12.4, "upper_mark_eV": -7.6}, "Bi 6p": {"electrons_per_atom": 3.4, "centre_eV": -2.83, "lower_mark_eV": -5.3, "upper_mark_eV": -0.9}, "Sb 5s": {"electrons_per_atom": 1.5, "centre_eV": -9.74, "lower_mark_eV": -10.2, "upper_mark_eV": -7.9}, "Sb 5p": {"electrons_per_atom": 3.6, "centre_eV": -3.06, "lower_mark_eV": -4.7, "upper_mark_eV": -1.5}}, "states_at_the_fermi_level_per_eV_per_atom": 0.56, "mean_states_per_eV_per_atom_in_ranges_from_the_fermi_level": {"−1.5 to 0 eV": 0.8, "−0.3 to 0 eV": 0.76, "0 to 0.3 eV": 0.38, "0 to 1.5 eV": 0.48}, "shares_at_the_fermi_level_percent": {"Zr 4d": 82, "Bi 6p": 11, "Sb 5p": 3, "Bi 6s": 1, "the rest": 4}, "states_at_the_fermi_level_per_eV_per_atom_of_its_element": {"Zr 4d": 0.92, "Bi 6s": 0.011, "Bi 6p": 0.18, "Sb 5s": 0.005, "Sb 5p": 0.092}}, "ground_state": {"method": "r²SCAN+rVV10", "program": "our DFT code", "energy_above_hull_meV_per_atom": 0, "magnetic_order": "none"}, "notes_on_the_results": {"notes": ["Within 1.5 eV of the Fermi level the density of states, per eV and atom and averaged over about 0.1 eV, is highest (1.08) at −0.55 eV. It stays above half of that from −2.78 to +0.03 eV, which reaches beyond those 1.5 eV. Within 1.5 eV of the Fermi level it is lowest (0.18) at +0.55 eV."]}, "run_times": {"this_property": ["Our DFT code, r²SCAN+rVV10 single point with density of states (12 atoms, 300 k-points, 1,620-point k-mesh for the density of states): 51 s on 16 vCPUs (AMD EPYC)."]}}